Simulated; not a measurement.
{"formula": "LaAu3Sc4O12", "space_group": "Im-3", "property": "Seebeck coefficient against doping and temperature", "of": {"carriers": "electrons"}, "method": {"name": "Boltzmann equation at a constant relaxation time, on r²SCAN's bands with spin–orbit coupling", "program": "The DFT code and BoltzTraP2 26.3.1", "known_error": "In our only tests with gaps over 1 eV in r²SCAN, on three oxides and TiCoSb, whose gaps reach 2.2 eV, it fell short of all 14 measured coefficients, typically by a third."}, "notes": ["BoltzTraP2 interpolated the bands from 84 k-points that symmetry leaves distinct, and misses further points near the edges by about 2 meV.", "Each mass is that of one parabolic band with as many electrons and the same conductivity or Seebeck coefficient.", "While one sign of carrier conducts, the coefficient depends on how the relaxation time changes with energy, and not on its length. The second set of values has scattering in proportion to the density of states, which in doped crystals missed measurements by more, nearly always falling short, and sometimes had the wrong sign.", "Doping only moves the Fermi level in the static crystal's bands, which is crude at 10²¹ per cm³. Phonon drag and polarons are left out, and whether the crystal can be so doped or so heated isn't calculated.", "The remaining notes are on the crystal's structure and ground state.", "In our tests on compounds of Rh, Ir, Pd, Pt or Au with oxygen or a halogen, the gap in r²SCAN was typically 30 to 50% narrower than HSE06's, which may itself be too wide."], "caution": "Some of these results are doubtful; see the notes after them.", "structure": {"cell": {"a": 7.845}, "sites": [["La", "2a", 0, 0, 0], ["Au", "6b", 0, 0.5, 0.5], ["Sc", "8c", 0.25, 0.25, 0.25], ["O", "24g", 0, 0.1654, 0.3018]], "relaxed_in": "r²SCAN", "starting_structure": "a calculated one from the Alexandria database"}, "values": {"net_doping_per_cm3": [1e+18, 1e+19, 1e+20, 1e+21], "seebeck_coefficient_microvolt_per_K": {"300 K": [-638, -440, -249, -92], "600 K": [-735, -537, -340, -159], "900 K": [-783, -585, -387, -196]}, "seebeck_coefficient_with_scattering_by_density_of_states_microvolt_per_K": {"300 K": [-556, -360, -182, -46], "600 K": [-663, -465, -270, -96], "900 K": [-718, -520, -323, -135]}, "conductivity_over_relaxation_time_1e18_per_ohm_m_s": {"300 K": [0.018, 0.18, 1.8, 16], "600 K": [0.016, 0.16, 1.6, 14], "900 K": [0.013, 0.13, 1.3, 12]}, "fermi_level_above_the_conduction_band_bottom_eV": {"300 K": [-0.12, -0.06, 0.01, 0.11], "600 K": [-0.31, -0.19, -0.06, 0.08], "900 K": [-0.52, -0.34, -0.16, 0.04]}, "conductivity_mass_in_electron_masses": {"300 K": [1.6, 1.6, 1.6, 1.7], "600 K": [1.8, 1.8, 1.8, 2.0], "900 K": [2.2, 2.2, 2.2, 2.4]}, "seebeck_mass_in_electron_masses": {"300 K": [3.1, 3.1, 3.1, 3.3], "600 K": [3.2, 3.2, 3.3, 3.3], "900 K": [3.1, 3.1, 3.1, 3.1]}, "highest_power_factor_over_relaxation_time_1e10_W_per_m_K2_s": {"300 K": 15, "600 K": 36, "900 K": 45}, "doping_at_that_power_factor_per_cm3": {"300 K": 5e+20, "600 K": 1e+21, "900 K": 1e+21}, "seebeck_coefficient_at_that_power_factor_microvolt_per_K": {"300 K": -137, "600 K": -159, "900 K": -196}, "gap_of_these_bands_eV": 2.21}, "ground_state": {"method": "r²SCAN", "program": "dft", "energy_above_hull_meV_per_atom": 0, "magnetic_order": "none"}, "notes_on_the_results": {"notes": ["The bands have a gap of 2.21 eV, against a gap of 2.22 eV without spin–orbit coupling. r²SCAN puts empty f bands too low and filled ones too high, so these results would be unreliable if the narrow f bands of La lay near a band edge, which this calculation doesn't tell.", "Within 0.3 eV of their bottom, the conduction bands have minima at Γ (one valley, shared by 3 bands).", "The highest power factor is sought among the dopings of 10¹⁷ to 10²¹ per cm³ that give the coefficient the carriers' own sign, and leave the Fermi level within 0.5 eV of the gap. At 600 and 900 K it is still rising at one of those limits."]}, "run_times": {"this_property": ["r²SCAN+SOC single point with band energies, 2 runs (20 atoms, 32 k-points): 26 s (bands at 18 k-points) and 64 s (bands at 102 k-points) on 16 vCPUs (Intel Xeon).", "BoltzTraP2, band interpolation and Boltzmann transport (20 atoms, 16 bands, 84 irreducible k-points): 7 s on 4 vCPUs (Intel Xeon).", "BoltzTraP2, band interpolation and search for valleys (20 atoms, 16 bands, 84 irreducible k-points): 2 s on 4 vCPUs (Intel Xeon).", "Together these used 25 vCPU-minutes."]}}